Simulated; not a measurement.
{"reaction": "[WO₂F(OH)₂(H₂O)]⁻ + HF ⇌ [WO₂F₂(OH)(H₂O)]⁻ + H₂O", "what": "Exchange of hydroxide, oxide or water for HF, to give W(VI) with 2 × fluoride, at a net charge of −1", "ligand": {"name": "fluoride", "as_a_neutral_molecule": "HF", "SMILES_without_its_movable_protons,_and_with_its_donors_numbered": "[F-:1]"}, "about": "An equilibrium in water at 25 °C and infinite dilution, of the sort that decides what wet etches, cleans and polishes dissolve and keep in solution. A complex here has one central atom, and is given in its lowest form found, with whatever number of bound waters that has. Ions and ligands are crossed to fill series, so many of these species would really precipitate, polymerise or react further, or form too slowly to be seen, and none of that is considered.", "series": ["Exchange of hydroxide, oxide or water for HF, to give M(VI) with 2 × fluoride, at a net charge of −1", "Exchange of hydroxide, oxide or water for L, with a charge of 0, to give W(VI) with 2 × L, at a net charge of −1", "Exchange of hydroxide, oxide or water for HF, to give W(VI) with n × fluoride, at a net charge of −1", "Exchange of hydroxide, oxide or water for HF, to give W(VI) with 2 × fluoride, at a net charge of q"], "method": {"solvent": "There are two models of the water, both inside a continuum. The fuller one gives each solute 12 explicit outer waters, beyond any that are bound to its centre. The other has no outer waters. The continuum has no hydrogen bonds, and hydrates small or highly charged ions too weakly, so without outer waters a reaction that neutralises charge is often too favourable by many powers of ten.", "structures": "The learned potential OrbMol-v2, with a cheap continuum and corrections from DFT, searched the number of bound waters, the donors, the protons' places, the shape and the conformation. The lowest forms were then relaxed in B3LYP-D4 by PySCF, in C-PCM water with SMD's radii, with def2-SVP on H to F, def2-TZVP on heavier atoms (less the main groups' f functions), and diffuse functions on N, chalcogens and halogens. They were ranked by their free energy in ωB97M-V, the main method, less 8 kJ/mol for each bound water, which is our estimate of its gain from outer waters. The lowest was given outer waters, as were any close second and any likely form with one or two more bound waters, which may last only among outer ones. The lowest of those was then taken, by that method and the potential's vibrations, or by DFT's own where those were in doubt. It's used in every method. The model with no outer waters uses the form from which that cluster was begun, which needn't be its own lowest. Except under its clusters, a species is described below as it is with no outer waters.", "outer_waters": "The learned potential searched about 250 arrangements of the outer waters on that form, and B3LYP-D4 relaxed the whole of the likeliest cluster in which the solute keeps its protons and ligands. Its vibrations are from one-sided differences of DFT's forces, less the potential's estimate of their anharmonic error. A solute X has the chemical potential of X(H₂O)₁₂, less that of (H₂O)₁₂ at a twelfth of the liquid's concentration. One minimum so stands for the liquid's many arrangements. Bound waters may come off as it relaxes, which leaves more than 12 outer ones, and those further ones are subtracted at water's own chemical potential. The solute's conformation isn't searched again among the waters, so it may keep an inner hydrogen bond that they would really open. A free ligand, or an ion with only water's ligands, usually has the mean of two or three independent searches. Any CCSD(T) value with outer waters is ωB97M-V's, plus what CCSD(T) changes in the reaction without them, in which each proton is for this counted as H₃O⁺ less H₂O. There is none if a species has another form among the waters.", "free_energies": "All methods share the terms for nuclear motion: a rigid rotor with B3LYP-D4's unscaled harmonic vibrations, from differences of its forces, with Grimme's free-rotor entropy for modes under about 100 cm⁻¹. Small imaginary wavenumbers, which waters' nearly free turns often give, count as real. The terms include the spin's multiplicity and the symmetry number, which for a complex and its clusters is that of its donors on the nearest ideal polyhedron, halved if it's chiral and its ligand isn't. A linear complex has the whole molecule's, if that is larger. Other forms, conformers and orbital degeneracy aren't counted. Solutes are at 1 mol/L, and water is the pure liquid.", "stand_ins": "So it searched again, with a closed-shell element standing in for the centre, for the forms and outer waters of [WO₂F(OH)₂(H₂O)]⁻, and for the forms and outer waters of [WO₂F₂(OH)(H₂O)]⁻. DFT relaxed both results with the real element, and the second was taken if it was clearly lower or a new form.", "energies": "Final energies are single points by PySCF, in the def2-TZVPD basis with density fitting, in SMD's continuum of water at 25 °C, with SMD18's radii for Br and I and at least 2 Å for each metal. Elements past Kr have def2's scalar-relativistic core potentials, and there is no other relativity, no spin–orbit coupling and no counterpoise correction. The second continuum is C-PCM, with 1.2 times the van der Waals radii (1.32 Å for H, and at least 2.4 Å for metals) and no surface tensions. The values in a vacuum are on the same structures. There most ions with two or more negative charges don't bind their last electrons, which only the basis holds in. CCSD(T) is a composite estimate of its basis limit in a vacuum, with ωB97M-V's solvation energy added: Hartree–Fock in quadruple zeta, MP2's correlation extrapolated from triple and quadruple zeta (both by PySCF), and Psi4's DLPNO-CCSD(T) less its local MP2 in triple zeta, with its normal cut-offs, but for a tight one on pairs and looser ones on triples. The bases are jun-cc-pV(n+d)Z for H, B to F and Al to Cl, cc-pwCVnZ for the d block, and aug-cc-pwCVnZ less its highest diffuse shell for the heavier p block, with core potentials from Cu on. The d block's outer cores and the heavier p block's d shells are correlated, and other cores are frozen. On 14 small reactions of ours, the local approximation was 0.014 eV (0.6% of their mean size) from canonical CCSD(T) on average, and at most 0.04 eV (3%), and bound every complex a little too weakly. The local approximation can err more for a metal's oxo ions than for other species. On seven such reactions it was within 0.04 eV of canonical CCSD(T) for four, and off by 1.0, 2.2 and 2.3 powers of ten for the rest, the last being for HMnO₄'s pKa with no outer waters, which it puts at −2.0 against the canonical −4.3 (about 50% off).", "water": "With outer waters, a water molecule's chemical potential is the step from (H₂O)₁₂ to (H₂O)₁₃, by the means of about 16 searches of each. Without them, it's that of one molecule in the continuum, at 55.34 mol/L.", "properties": "Charges, spins and Wiberg's bond orders are of ωB97M-V's orbitals in SMD, in intrinsic atomic orbitals that are built on the free atoms' Hartree–Fock orbitals. The frontier levels are that calculation's too, where the lowest empty one is often a diffuse state, and the dipole is about the centre of mass.", "tests": "Of 464 species that were searched again with twice the starts, 13 came out over 14 kJ/mol lower with outer waters, which is 2.5 powers of ten in a constant, and 13 as much higher. The largest fall was 25 kJ/mol. Of 925 searches of outer waters on ions that had several, 1 ended over 25 kJ/mol above their middle one, or the lower of two. Such a stray is left out, but wouldn't be noticed in a complex with a ligand, which nearly always has only one. In 189 reactions with no outer waters, ωB97M-V/def2-QZVPPD was 2.9 kJ/mol from the main method on average (4.2% of their free energies' mean size). In 189 reactions with no outer waters, ωB97M-V by Psi4 was 0.9 kJ/mol from the main method on average (1.3% of their free energies' mean size).", "runs": "The runs below include those on rival forms, whose warnings needn't apply to the forms that are used."}, "results": [{"model": "with 12 outer waters", "equation": "[WO₂F(OH)₂(H₂O)]⁻ + HF ⇌ [WO₂F₂(OH)(H₂O)]⁻ + H₂O", "known_error": "We found too few measured constants of this sort to check it. As a rough guide, this is the check of our binding constants. Against 553 binding constants that were measured, or follow from measured constants, ωB97M-V's values with 12 outer waters were 2.5 powers of ten off on average (50% of their mean size), with a mean error of +1.8.", "scatter": "Independent searches of one solute's outer waters scatter by about 6 kJ/mol, which here is a standard deviation of about 1.5 in the value.", "log₁₀ K of exchange": {"ωB97M-V": 3.8, "PBE0-D3(BJ)": 2.1, "r²SCAN-D4": 1.0, "CCSD(T)": 3.2}, "agreement": "The 4 methods agree in sign, and span 2.8, or 74% of ωB97M-V's value. They share the structures and the model of the water, whose errors aren't in that spread."}, {"model": "with no outer waters", "equation": "[WO₂F(OH)₂(H₂O)]⁻ + HF ⇌ [WO₂F₂(OH)(H₂O)]⁻ + H₂O", "known_error": "We found too few measured constants of this sort to check it. As a rough guide, this is the check of our binding constants. Against 553 binding constants that were measured, or follow from measured constants, ωB97M-V's values with no outer waters were 9.3 powers of ten off on average (185% of their mean size), with a mean error of +9.3.", "log₁₀ K of exchange": {"ωB97M-V": 8.3, "PBE0-D3(BJ)": 7.9, "r²SCAN-D4": 8.6, "LC-ωPBE-D3(BJ)": 8.6, "CCSD(T)": 7.7}, "agreement": "The 5 methods agree in sign, and span 0.9, or 11% of ωB97M-V's value. They share the structures and the model of the water, whose errors aren't in that spread.", "in_another_continuum": {"ωB97M-V in C-PCM": 8.2}}], "free_energy's_parts_kJ_per_mol": {"ωB97M-V energy in a vacuum": -58.4, "ωB97M-V SMD solvation": 2.7, "B3LYP-D4 nuclear motion, with spin and symmetry": 8.4, "total with no outer waters": -47.2, "ωB97M-V change to the model with outer waters": 25.5, "total with 12 outer waters": -21.8}, "species": [{"species": "[WO₂F(OH)₂(H₂O)]⁻", "spin": "singlet", "coordination_number": 6, "shape": "distorted octahedral", "opposite_each_other": ["F and O", "H₂O and O", "OH and OH"], "bonds_to_the_centre": [{"donor": "F", "B3LYP-D4_lengths_Å": [2.038], "ωB97M-V_bond_orders": [0.42]}, {"donor": "O", "B3LYP-D4_lengths_Å": [1.745, 1.75], "ωB97M-V_bond_orders": [1.59, 1.6]}, {"donor": "OH", "B3LYP-D4_lengths_Å": [1.962, 1.963], "ωB97M-V_bond_orders": [0.71, 0.71]}, {"donor": "H₂O", "B3LYP-D4_lengths_Å": [2.478], "ωB97M-V_bond_orders": [0.15]}], "ωB97M-V_charges_e": {"W": 2.09, "F": -0.68, "O, on average": -0.78, "OH, on average": -0.48, "H₂O": 0.1}, "most_positive_proton": {"on": "O", "ωB97M-V_charge_e": 0.424, "B3LYP-D4_bond_length_Å": 0.971}, "ωB97M-V_levels_eV": {"highest filled": -10.412, "lowest empty": 0.855}, "ωB97M-V_dipole_D": 8.61, "ωB97M-V_SMD_solvation_energy_kJ_per_mol": -317.7, "CCSD_T1_diagnostic": 0.0209, "B3LYP-D4_zero_point_energy_kJ_per_mol": 153.3, "symmetry_number": 1, "searched": {"relaxations by the learned potential": 528, "constitutions ranked by DFT": 26, "forms that DFT began to relax": 15}, "other_forms": [{"form": "[WO₂F(OH)₂]⁻", "spin": "singlet", "shape": "square pyramidal", "donors": {"F": 1, "O": 2, "OH": 2}, "free_energy_above_it_with_no_outer_waters_kJ_per_mol": {"ωB97M-V": -3.4, "PBE0-D3(BJ)": -9.1, "r²SCAN-D4": -2.9, "LC-ωPBE-D3(BJ)": -6.7}}, {"form": "[WO₃F]⁻", "spin": "singlet", "shape": "tetrahedral", "donors": {"F": 1, "O": 3}, "free_energy_above_it_with_no_outer_waters_kJ_per_mol": {"ωB97M-V": 5.0, "PBE0-D3(BJ)": -5.7, "r²SCAN-D4": 7.2, "LC-ωPBE-D3(BJ)": 1.6}}], "its_clusters_with_outer_waters": [{"hydrogen_bonds_given_to_the_outer_waters": 4, "hydrogen_bonds_taken_from_them": 6, "ωB97M-V_charge_on_them_e": -0.06, "B3LYP-D4_bonds_to_the_centre_Å": {"F": [2.057], "O": [1.756, 1.772], "OH": [1.918, 1.94], "H₂O": [2.4]}, "ωB97M-V_chemical_potential_less_that_with_no_outer_waters_kJ_per_mol": -6.2}]}, {"species": "HF", "spin": "singlet", "most_positive_proton": {"on": "F", "ωB97M-V_charge_e": 0.511, "B3LYP-D4_bond_length_Å": 0.936}, "ωB97M-V_most_negative_donor's_charge_e": -0.51, "ωB97M-V_levels_eV": {"highest filled": -14.327, "lowest empty": 2.126}, "ωB97M-V_dipole_D": 2.17, "ωB97M-V_SMD_solvation_energy_kJ_per_mol": -17.9, "CCSD_T1_diagnostic": 0.01, "B3LYP-D4_zero_point_energy_kJ_per_mol": 23.4, "symmetry_number": 1, "searched": {"relaxations by the learned potential": 88, "constitutions ranked by DFT": 1, "forms that DFT began to relax": 1}, "its_clusters_with_outer_waters": [{"hydrogen_bonds_given_to_the_outer_waters": 1, "hydrogen_bonds_taken_from_them": 2, "ωB97M-V_charge_on_them_e": 0.17, "ωB97M-V_chemical_potential_less_that_with_no_outer_waters_kJ_per_mol": -12.1}, {"hydrogen_bonds_given_to_the_outer_waters": 1, "hydrogen_bonds_taken_from_them": 1, "ωB97M-V_charge_on_them_e": 0.16, "ωB97M-V_chemical_potential_less_that_with_no_outer_waters_kJ_per_mol": -9.1}, {"hydrogen_bonds_given_to_the_outer_waters": 1, "hydrogen_bonds_taken_from_them": 2, "ωB97M-V_charge_on_them_e": 0.17, "ωB97M-V_chemical_potential_less_that_with_no_outer_waters_kJ_per_mol": -8.6}]}, {"species": "[WO₂F₂(OH)(H₂O)]⁻", "spin": "singlet", "coordination_number": 6, "shape": "distorted octahedral", "opposite_each_other": ["F and O", "F and OH", "H₂O and O"], "bonds_to_the_centre": [{"donor": "F", "B3LYP-D4_lengths_Å": [1.952, 2.014], "ωB97M-V_bond_orders": [0.56, 0.45]}, {"donor": "O", "B3LYP-D4_lengths_Å": [1.739, 1.748], "ωB97M-V_bond_orders": [1.63, 1.6]}, {"donor": "OH", "B3LYP-D4_lengths_Å": [1.947], "ωB97M-V_bond_orders": [0.75]}, {"donor": "H₂O", "B3LYP-D4_lengths_Å": [2.417], "ωB97M-V_bond_orders": [0.17]}], "ωB97M-V_charges_e": {"W": 2.13, "F, on average": -0.63, "O, on average": -0.76, "OH": -0.46, "H₂O": 0.11}, "most_positive_proton": {"on": "O", "ωB97M-V_charge_e": 0.431, "B3LYP-D4_bond_length_Å": 0.971}, "ωB97M-V_levels_eV": {"highest filled": -10.572, "lowest empty": 0.867}, "ωB97M-V_dipole_D": 7.74, "ωB97M-V_SMD_solvation_energy_kJ_per_mol": -302.1, "CCSD_T1_diagnostic": 0.0208, "B3LYP-D4_zero_point_energy_kJ_per_mol": 124.4, "symmetry_number": 0.5, "searched": {"relaxations by the learned potential": 528, "constitutions ranked by DFT": 23, "forms that DFT began to relax": 16}, "other_forms": [{"form": "[WO₂F₂(OH)]⁻", "spin": "singlet", "shape": "trigonal bipyramidal", "donors": {"F": 2, "O": 2, "OH": 1}, "free_energy_above_it_with_no_outer_waters_kJ_per_mol": {"ωB97M-V": 4.6, "PBE0-D3(BJ)": -1.5, "r²SCAN-D4": 5.2, "LC-ωPBE-D3(BJ)": 1.1}}], "B3LYP-D4_harmonic_wavenumbers_cm⁻¹": "62 148 160 162 192 206 235 268 284 306 330 360 423 458 531 552 594 762 873 954 1568 3751 3789 3826", "B3LYP-D4_atoms_Å": "W 0.000 0.000 0.000; F -0.811 -1.768 0.521; F 1.289 -0.542 1.362; O 0.328 1.712 0.132; O 0.926 -0.515 -1.379; O -1.749 0.278 -0.809; O -1.197 0.409 2.060; H -2.257 -0.531 -0.980; H -1.725 1.224 2.045; H -1.824 -0.301 2.277", "its_clusters_with_outer_waters": [{"hydrogen_bonds_given_to_the_outer_waters": 3, "hydrogen_bonds_taken_from_them": 6, "ωB97M-V_charge_on_them_e": -0.09, "B3LYP-D4_bonds_to_the_centre_Å": {"F": [1.966, 2.056], "O": [1.736, 1.75], "OH": [1.941], "H₂O": [2.296]}, "ωB97M-V_chemical_potential_less_that_with_no_outer_waters_kJ_per_mol": 0.3}], "the_first_cluster's_B3LYP-D4_atoms_Å": "W 0.000 0.000 0.000; F -0.293 -2.002 -0.367; F 1.244 -0.831 1.276; O 0.024 1.542 0.826; O 1.147 0.227 -1.284; O -1.626 0.281 -1.023; O -1.495 -0.648 1.617; H -2.329 -0.421 -1.107; H -2.063 0.073 1.993; H -2.108 -1.399 1.436; O -0.449 -2.912 4.099; H -0.034 -2.013 4.110; H -1.353 -2.772 4.419; O -1.478 -2.952 -2.622; H -0.924 -2.716 -1.848; H -2.345 -2.572 -2.367; O -3.523 -1.601 -1.261; H -3.524 -2.077 -0.396; H -4.430 -1.295 -1.407; O -1.215 1.259 -3.551; H -1.391 0.961 -2.626; H -2.083 1.510 -3.900; O -3.065 1.361 2.543; H -3.944 1.087 2.846; H -3.199 1.799 1.662; O -0.735 -3.953 1.531; H -0.412 -3.282 0.895; H -0.567 -3.565 2.423; O 0.874 -0.497 3.995; H 1.126 -0.619 3.059; H 0.333 0.327 3.970; O -3.104 2.380 0.027; H -3.955 2.382 -0.437; H -2.583 1.658 -0.399; O -0.491 1.912 3.554; H -1.455 1.773 3.470; H -0.204 1.889 2.614; O 2.320 -1.457 -4.113; H 1.344 -1.374 -4.266; H 2.652 -1.912 -4.900; O -0.388 -1.230 -4.504; H -0.680 -0.334 -4.217; H -0.805 -1.847 -3.855; O -3.155 -2.811 1.152; H -3.802 -3.009 1.845; H -2.378 -3.411 1.308"}], "run_times": ["a search by a learned potential (OrbMol-v2, with a cheap continuum), with single points by B3LYP-D4 in C-PCM water in PySCF, 4 runs (2 to 14 atoms): 18 to 103 s each on 8 vCPUs (AMD EPYC).", "relaxation of the likeliest forms by B3LYP-D4 in C-PCM water, in PySCF, 3 runs (11 atoms): 104 to 171 s each on 8 vCPUs (AMD EPYC, Intel Xeon).", "a search by a learned potential (OrbMol-v2, with a cheap continuum), with single points and forces by B3LYP-D4 in C-PCM water in PySCF, 2 runs (13 to 14 atoms): 106 to 189 s each on 8 vCPUs (AMD EPYC, Intel Xeon).", "a search by a learned potential (OrbMol-v2, with a cheap continuum and a closed-shell stand-in for the centre), with single points by B3LYP-D4 in C-PCM water in PySCF, 2 runs (13 to 14 atoms): 70 to 86 s each on 8 vCPUs (AMD EPYC).", "a search by a learned potential (OrbMol-v2, with a cheap continuum and a closed-shell stand-in for the centre), with single points and forces by B3LYP-D4 in C-PCM water in PySCF, 2 runs (13 to 14 atoms): 131 to 151 s each on 8 vCPUs (AMD EPYC, Intel Xeon).", "relaxation of the likeliest forms by B3LYP-D4 in C-PCM water, in PySCF, 5 runs (2 to 10 atoms): 16 to 245 s each on 4 vCPUs (AMD EPYC, Intel Xeon).", "vibrations by B3LYP-D4 in C-PCM water, in PySCF, 7 runs (2 to 11 atoms): 5 to 481 s each on 4 vCPUs (AMD EPYC, Intel Xeon).", "def2-TZVPD single points in PySCF, in four functionals in SMD water, and in ωB97M-V also in C-PCM and a vacuum, 16 runs (2 to 11 atoms): 9 to 304 s each on 4 vCPUs (AMD EPYC, Intel Xeon).", "a search for forms with more bound waters by a learned potential (OrbMol-v2, with a cheap continuum), with single points by B3LYP-D4 in C-PCM water in PySCF, 2 runs (13 to 14 atoms): 30 to 33 s each on 8 vCPUs (AMD EPYC, Intel Xeon).", "a search of outer waters by a learned potential (OrbMol-v2, with a cheap continuum), 6 runs (38 to 47 atoms): 374 to 992 s each on 32 vCPUs (AMD EPYC, Intel Xeon).", "relaxation with outer waters by B3LYP-D4 in C-PCM water, in PySCF, 9 runs (38 to 47 atoms): 313 to 967 s each on 16 vCPUs (AMD EPYC, Intel Xeon).", "a search of outer waters by a learned potential (OrbMol-v2, with a cheap continuum), with a closed-shell stand-in for the centre, 3 runs (44 to 47 atoms): 612 to 1,176 s each on 32 vCPUs (AMD EPYC, Intel Xeon).", "def2-TZVPD single points in PySCF, in three functionals in SMD water, 3 runs (44 to 47 atoms): 703 to 923 s each on 16 vCPUs (AMD EPYC).", "vibrations with outer waters by B3LYP-D4 in C-PCM water, in PySCF, 7 runs (38 to 47 atoms): 856 to 1,538 s each on 32 vCPUs (AMD EPYC).", "def2-TZVPD single points in PySCF, in three functionals in SMD water, 3 runs (38 atoms): 551 to 857 s each on 8 vCPUs (AMD EPYC, Intel Xeon)."]}